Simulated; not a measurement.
{"formula": "RbSn2VBr8", "space_group": "P-1", "property": "Mössbauer parameters", "of": {"nucleus": "119Sn"}, "method": {"name": "r²SCAN+rVV10", "program": "dft", "known_error": "In our tests its isomer shifts missed 27 measured ones by 0.12 mm/s on average, and its splittings were typically a quarter off, and too large for tin(II)."}, "notes": ["The parameters are for atoms at rest. Velocities are for the γ ray of 23.87 keV. They are calculated without the U, on the structure and in the magnetic order that r²SCAN+U+rVV10 gave. The splitting has the sign of eQVzz, for the excited level's tabulated quadrupole moment Q of −132 mb (Stone, IAEA, INDC(NDS)-0833, 2021).", "The hyperfine field rests on the calculated magnetic order, leaves out its orbital and dipolar parts, and isn't given as a value. At Sb in Pd₂MnSb it was 15% too large (Phys. Rev. C 13, OSTI 7362589).", "The isomer shift is against CaSnO₃ or SnO₂, from the density at the nucleus by a straight line that is fitted to the measured shifts of 27 sites. How well it ranks similar crystals hasn't been tested.", "Spin–orbit coupling is left out, which can move the gradients at and beside Sn. In our tests it moved some heavy elements' by next to nothing, and Bi's in Bi₂Se₃ by over half.", "The gradients are those of the magnetic state, whose order, uneven filling of the orbitals or slight distortion can give a site a gradient or an asymmetry that the structure's symmetry forbids.", "The remaining notes are on the crystal's structure and ground state.", "In our tests on five chlorides and bromides, the gap in r²SCAN with a U was up to 1.5 eV too narrow.", "r²SCAN+U+rVV10 can choose the wrong magnetic order, or give one to a crystal that really has none."], "caution": "The crystal's structure or ground state is in some doubt; see the notes after the results.", "values": {"sites": {"Sn": {"isomer_shift_mm_per_s": 3.92, "quadrupole_splitting_mm_per_s": 0.68, "Vzz_1e21_V_per_m2": -8.14, "asymmetry": 0.21, "Vzz_axis": "at 22° to its shortest bond (to Br)", "contact_hyperfine_field_T": null}}}, "structure": {"cell": {"a": 7.285, "b": 6.731, "c": 8.269, "alpha": 106.44, "beta": 90.39, "gamma": 89.8}, "sites": [["Rb", "1a", 0, 0, 0], ["Sn", "2i", 0.4408, 0.4802, 0.7366], ["V", "1g", 0, 0.5, 0.5], ["Br", "2i", 0.0648, 0.3901, 0.7738], ["Br", "2i", 0.2446, 0.2485, 0.352], ["Br", "2i", 0.2404, 0.7823, 0.5976], ["Br", "2i", 0.5734, 0.2294, 0.9578]], "relaxed_in": "r²SCAN+U+rVV10 (U = 1 eV on V)", "starting_structure": "a calculated one from the Alexandria database"}, "ground_state": {"method": "r²SCAN+U+rVV10", "program": "dft", "energy_above_hull_meV_per_atom": 40, "magnetic_order": "ferromagnetic", "kind_of_order_is_decided_in_this_method": false}, "notes_on_the_results": {"notes": ["At Sn the calculation gives a contact hyperfine field of −13.4 T, counted as positive along the crystal's net spin moment.", "By Löwdin's projections, Sn's valence shell holds 1.92 s and 1.50 p electrons, of which the p orbital along the axis of Vzz holds 0.55 electrons, and the two across it 0.48 each on average. These counts move charge from anions to cations, so they compare only between sites with like neighbours, and to about 0.03 electron. In our tests an imbalance of under 0.2 electron followed the gradient poorly. In a few test crystals an s electron was worth about +3.6 mm/s of shift, and a p electron −0.4.", "The remaining notes are on the crystal's structure and ground state.", "The crystal's relaxation moved far from the starting structure.", "The magnetic order is undecided, since the lowest states are too close to rank with confidence.", "The gap depends on the order: in r²SCAN+U+rVV10 and on the same k-points, another state, with opposed spins and no net moment, has a gap that is 0.06 eV wider.", "The electrons with a U may settle in several states, and this is the lowest that a search found in this cell."]}, "run_times": {"this_property": ["r²SCAN+rVV10 single point, 3 runs (12 atoms, spin-polarised): from 26 s (24 k-points) to 77 s (120 k-points) on 16 vCPUs, summing to 2.3 min.", "r²SCAN+rVV10 single point with electric field gradients (12 atoms, 120 k-points, spin-polarised): 69 s on 16 vCPUs (Intel Xeon).", "Together these used 55 vCPU-minutes."]}}